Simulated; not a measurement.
{"formula": "GaAl2N3", "space_group": "Cc", "property": "point defect", "of": {"defect": "interstitial H"}, "method": {"name": "r²SCAN supercell at one k-point, searched from several starting structures in PBEsol, corrected for its size, and set against HSE06's band edges", "program": "VASP 6.6.1, with our DFT code for the band edges and the permittivity, and pydefect 0.10.1 for the correction", "known_error": "Hydrogen's levels were 0.07 eV from measured ones on average in eight semiconductors, though in wide gaps it came out deep where a shallow state is also seen; formation energies were 0.5 eV off for Schottky and Frenkel pairs, nearly all in halides, and a like calculation of neutral oxygen vacancies was 0.8 eV off."}, "notes": ["Charges from +1 to −1 were calculated, in a supercell of 96 atoms whose images lie 10.8 Å apart. There, at one mean-value k-point, away from Γ, VASP relaxed eleven defect structures with PBEsol, and then, with r²SCAN, the best at each charge that the defect held. A relaxation stops, often at its first step in the second functional, once it is predicted to gain under 4 meV more in the first or 8 meV in the second, and that gain is counted. One that runs out of steps may have up to 50 meV left. The size correction (after Kumagai and Oba) uses a static permittivity of 8.5 to 8.6 by axis.", "Only its likeliest places were calculated, so a lower one may have been missed. Only the nearest neighbours are listed, so longer bonds may be left out. HSE06 often makes so wide a gap too narrow, by a few tenths of an eV or, in the widest, by over 2 eV, so levels may lie further from one edge or both than is given, and one just inside the true gap may be missed. The edges' error also passes into the formation energies of charged states, and of those with a shallow or localised carrier.", "The remaining notes are on the crystal's structure and ground state.", "The gap in r²SCAN is typically 20 to 30% too narrow, by our tests."], "caution": "Some of these results are doubtful; see the notes after them.", "structure": {"cell": {"a": 5.403, "b": 9.359, "c": 5.404, "beta": 109.48}, "sites": [["Ga", "4a", 0, 0.0844, 0], ["Al", "4a", 0, 0.2512, 0.4998], ["Al", "4a", 0.4993, 0.0831, 0.4998], ["N", "4a", 0.3692, 0.4123, 0.118], ["N", "4a", 0.3716, 0.245, 0.6281], ["N", "4a", 0.3837, 0.083, 0.1286]], "relaxed_in": "r²SCAN", "starting_structure": "a calculated one from the Alexandria database"}, "values": {"host_band_gap_eV": 4.57, "stable_charges": [1, -1], "transition_levels": [{"charges": "+1/-1", "above_valence_band_eV": 2.99, "below_conduction_band_eV": 1.57}], "formation_energy_with_fermi_level_at_valence_band_top_eV": {"+1": -0.22, "-1": 5.77}, "formation_energy_with_fermi_level_in_mid_gap_eV": 2.06, "growth_for_these_energies": {"favours_the_defect": "most", "chemical_potentials_from_elements_at_0_K_eV": {"H": -0.71}, "in_equilibrium_with": ["H₂ gas at 1000 K and 1 bar"]}}, "ground_state": {"method": "r²SCAN", "program": "our DFT code", "energy_above_hull_meV_per_atom": 18, "magnetic_order": "none"}, "notes_on_the_results": {"notes": ["Aligned by the mean electrostatic potential, HSE06's valence-band top lies 0.64 eV below r²SCAN's, and its conduction-band bottom 0.06 eV above r²SCAN's, whose gap is 3.87 eV with the supercell's settings. Unless it is said below, a deep level stays put while those edges move, so its depth changes by that edge's shift.", "The level (+1/−1) takes more than one electron at once (negative U), and there the charge 0 lies 0.72 eV higher with its electron self-trapped (and its self-interaction taken out).", "At a charge of +1, it has 1 N at 1.05 Å. At a charge of −1, it has 3 Al at 1.76 to 1.80 Å and 1 Ga at 1.88 Å.", "These further numbers aren't settled. The distortion that traps the electron costs 1.20 eV, so that its light would peak at 2.51 eV.", "With the Fermi level at the valence-band top, the formation energy is 3.49 eV at a charge of 0. By these runs that charge is never stable.", "H₂ is taken as no richer than at 1000 K and 1 bar, and all else is at 0 K. With the Fermi level less than 0.22 eV above the valence-band top its energy is below zero, so it would form until it had pushed the Fermi level back.", "The remaining notes are on the crystal's structure and ground state.", "Another structure of this formula, one from the Materials Project in space group Cm, lies 12 meV per atom below the crystal."]}, "run_times": {"this_property": ["Our DFT code, r²SCAN single point (12 atoms, 80 k-points): 8 s on 4 vCPUs (AMD EPYC).", "Our DFT code, HSE06 single point with band energies (12 atoms, 36 k-points, bands at 1 k-point): 21 s on 16 vCPUs (AMD EPYC).", "Our DFT code, r²SCAN single point with band energies (12 atoms, 135 k-points, bands at 4 k-points): 12 s on 4 vCPUs (AMD EPYC).", "Our DFT code, r²SCAN DFPT Γ-point phonons, permittivity and Born charges with their ground state (12 atoms, 80 k-points, further k-points of its own for the field's response): 26 s on 16 vCPUs (AMD EPYC).", "pydefect, finite-size charge corrections, 18 runs: 2 to 3 s each on 4 vCPUs (AMD EPYC), summing to 42 s.", "Its runs, timed or not, include those on the perfect crystal, and any on an element, but not those behind its hull of competing phases."]}}